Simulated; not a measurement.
{"formula": "LiUO3", "space_group": "R3c", "property": "phonon spectrum", "method": {"name": "harmonic phonons by finite displacements in r²SCAN+U", "program": "The DFT code for the forces and phonopy 4.13 for the interpolation, with our own scripts for the force constants and sums", "known_error": "In our tests of r²SCAN on magnetic insulators, mostly with a U, the highest optical frequency at Γ, without any longitudinal shift, was typically 1% from the measured one and at worst 35% (17 crystals), and the entropy, which lacks the spins' part, up to 22% too low (4)."}, "notes": ["The force constants are from frozen waves at 4 distinct wavevectors, on a superlattice that is at least 10 Å across.", "The LO–TO splitting is from Born charges and ε∞ found by perturbation theory with PBEsol+U, on the crystal as relaxed in PBEsol+U, with a U of 4 eV on uranium, so the longitudinal modes and the highest frequency are less sure than the rest.", "The sums over the modes are given whether or not the crystal survives to each temperature, and leave out anharmonicity, thermal expansion and the spins' part.", "An instability between the calculated wavevectors could be missed, as could a weak one to a uniform strain.", "The Debye temperature is that of a Debye spectrum with the same mean frequency, and can lie far from the usual one, which rests on the sound waves.", "The dispersion's lines are in the reciprocal axes of the conventional cell, and run from Γ up to the wave that doubles the primitive cell. A point with * is interpolated, which is least sure for the lowest branches, and can make a real mode imaginary. At ζ = 0 the longitudinal modes have their shift for that direction.", "Wavevectors q are in the reciprocal axes of the conventional cell.", "The vibrations are calculated without spin–orbit coupling, which can shift them with such heavy atoms.", "The remaining notes are on the crystal's structure and ground state.", "The ground state's moments on uranium are the spins alone, without the orbital moments that spin–orbit coupling brings. The real moments on uranium, and their order, may be quite different, or they may vanish.", "In our tests on UO₂, CeO₂ and CeF₃, the gap in r²SCAN+U was about 1 to 3 eV too narrow (against the measured gaps in Chen and Kaltsoyannis, J. Phys. Chem. C 126, 11426, 2022; Lukens et al., Chemical Science, 2023; and Itoh et al., Journal of Luminescence, 2009).", "With spin–orbit coupling a gap in r²SCAN+U is usually too narrow, so it needn't be nearer the real one than the gap without.", "r²SCAN+U can choose the wrong magnetic order, or give one to a crystal that really has none."], "structure": {"cell": {"a": 5.431, "c": 15.048}, "sites": [["Li", "6a", 0, 0, 0], ["U", "6a", 0, 0, 0.2333], ["O", "18b", 0.0241, 0.3414, 0.3136]], "relaxed_in": "r²SCAN+U (U = 1 eV on uranium)", "starting_structure": "a calculated one from the Materials Project"}, "values": {"has_imaginary_modes": false, "highest_frequency_cm-1": 752, "optical_frequencies_at_gamma_cm-1": [68, 83, 164, 164, 180, 180, 196, 196, 197, 244, 262, 262, 340, 340, 368, 400, 406, 406, 412, 418, 440, 440, 470, 470, 479, 479, 752], "frequencies_at_zone_boundary_cm-1": {"q = (0, 1/2, 1)": [39, 71, 77, 103, 106, 122, 154, 167, 173, 204, 236, 246, 255, 286, 295, 320, 321, 370, 384, 410, 420, 425, 444, 447, 460, 472, 486, 493, 718, 725], "q = (1/2, 0, 1/2)": [74, 74, 100, 100, 120, 120, 130, 130, 176, 176, 226, 226, 297, 297, 330, 330, 349, 349, 360, 360, 392, 392, 442, 442, 476, 476, 488, 488, 731, 731], "q = (0, 0, 3/2)": [99, 99, 99, 99, 114, 114, 166, 166, 208, 208, 208, 208, 285, 285, 331, 331, 331, 331, 401, 401, 401, 401, 424, 424, 476, 476, 476, 476, 735, 735]}, "dispersion_cm-1": {"(ζ, 0, 0)": {"ζ = 0": [0, 0, 0, 68, 83, 164, 170, 180, 185, 196, 197, 201, 244, 262, 262, 340, 362, 368, 400, 406, 406, 412, 418, 440, 461, 470, 474, 479, 717, 752], "ζ = 3/4*": [61, 81, 97, 108, 109, 130, 143, 159, 182, 199, 213, 237, 265, 296, 321, 330, 340, 360, 374, 382, 393, 412, 438, 446, 473, 476, 480, 487, 721, 736], "ζ = 3/2": [39, 71, 77, 103, 106, 122, 154, 167, 173, 204, 236, 246, 255, 286, 295, 320, 321, 370, 384, 410, 420, 425, 444, 447, 460, 472, 486, 493, 718, 725]}, "(ζ, ζ, 0)": {"ζ = 0": [0, 0, 0, 68, 83, 164, 170, 180, 185, 196, 197, 201, 244, 262, 262, 340, 362, 368, 400, 406, 406, 412, 418, 440, 461, 470, 474, 479, 717, 752], "ζ = 1/3*": [47, 57, 96, 101, 117, 127, 140, 142, 172, 188, 226, 243, 266, 288, 321, 329, 350, 357, 360, 368, 398, 419, 452, 454, 475, 478, 485, 487, 725, 727], "ζ = 1/2": [39, 71, 77, 103, 106, 122, 154, 167, 173, 204, 236, 246, 255, 286, 295, 320, 321, 370, 384, 410, 420, 425, 444, 447, 460, 472, 486, 493, 718, 725]}, "(0, 0, ζ)": {"ζ = 0": [0, 0, 0, 68, 135, 164, 164, 180, 180, 196, 196, 197, 262, 262, 262, 340, 340, 368, 401, 406, 406, 412, 440, 440, 470, 470, 479, 479, 713, 752], "ζ = 3/4*": [51, 51, 76, 85, 139, 139, 159, 188, 191, 191, 209, 209, 254, 287, 287, 338, 345, 345, 395, 395, 411, 423, 430, 430, 473, 473, 479, 479, 720, 748], "ζ = 3/2": [99, 99, 99, 99, 114, 114, 166, 166, 208, 208, 208, 208, 285, 285, 331, 331, 331, 331, 401, 401, 401, 401, 424, 424, 476, 476, 476, 476, 735, 735]}}, "density_of_states": {"bin_width_cm-1": 40, "percent_of_modes": [0, 7, 9, 8, 8, 6, 5, 5, 10, 9, 7, 13, 6, 0, 0, 0, 0, 1, 6]}, "mean_frequency_cm-1": 313, "mean_frequency_by_element_cm-1": {"Li": 347, "U": 147, "O": 358}, "debye_temperature_of_the_mean_frequency_K": 601, "widest_gap_cm-1": 220, "branch_groups": [{"branches": 28, "range_cm-1": [0, 493], "kinetic_energy_percent": {"O": 58, "U": 21, "Li": 21}}, {"branches": 2, "range_cm-1": [713, 752], "kinetic_energy_percent": {"O": 93}}], "zero_point_energy_meV_per_atom": 58.3, "vibrational_free_energy_meV_per_atom": {"50 K": 58, "100 K": 56, "200 K": 45, "298 K": 26, "600 K": -70, "1000 K": -254}, "vibrational_entropy_J_per_K_mol_atoms": {"50 K": 1.9, "100 K": 6.1, "200 K": 14.9, "298 K": 22.3, "600 K": 37.7, "1000 K": 50.0}, "isochoric_heat_capacity_J_per_K_mol_atoms": {"50 K": 3.8, "100 K": 8.9, "200 K": 16.5, "298 K": 20.1, "600 K": 23.5, "1000 K": 24.4}, "isochoric_specific_heat_at_298_K_J_per_g_K": 0.344, "mean_on_site_force_constant_N_per_m": {"Li": 61, "U": 458, "O": 146}, "rms_displacement_along_one_axis_at_298_K_Å": {"Li": 0.215, "U": 0.063, "O": 0.098}, "rms_displacement_along_one_axis_at_0_K_Å": {"Li": 0.108, "U": 0.026, "O": 0.062}, "rms_displacement_by_axis_at_298_K_Å": {"Li": {"c": 0.344, "perpendicular to c": 0.102}, "U": {"c": 0.058, "perpendicular to c": 0.065}, "O": {"c": 0.108, "perpendicular to c": 0.092}}}, "ground_state": {"method": "r²SCAN+U", "program": "dft", "energy_above_hull_meV_per_atom": 0, "magnetic_order": "antiferromagnetic"}, "notes_on_the_results": {"notes": ["The optical frequencies at Γ are without the shift of the longitudinal modes, which takes none above the highest.", "The zone's boundary is listed only where a wave doubles the cell. The softest mode there has 49% of its kinetic energy on U, 40% on Li and 11% on O. Li moves furthest.", "The forces are those of its calculated antiferromagnetic order at 0 K."]}, "run_times": {"this_property": ["r²SCAN+U single point (10 atoms, 200 k-points, spin-polarised): 76 s on 4 vCPUs (AMD EPYC).", "r²SCAN+U single point, 45 runs (spin-polarised): from 32 s (10 atoms, 200 k-points) to 2.0 min (20 atoms, 100 k-points) on 16 vCPUs (AMD EPYC), summing to 59 min.", "PBEsol+U single point, 5 runs (10 atoms, spin-polarised): from 8 s (50 k-points, light settings) to 45 s (7×7×7 k-mesh) on 4 vCPUs (AMD EPYC), summing to 99 s.", "PBEsol+U search for the lowest filling of the orbitals, 2 runs (10 atoms, 25 k-points, spin-polarised, light settings): 5 to 6 s each on 4 vCPUs (AMD EPYC).", "PBEsol+U relaxation (10 atoms, 108 k-points, spin-polarised, 5 steps): 52 s on 4 vCPUs (AMD EPYC).", "PBEsol+U single point with band energies, 2 runs (10 atoms, 7×7×7 k-mesh, spin-polarised): 20 s (bands at 66 k-points) and 22 s (bands at 89 k-points) on 16 vCPUs (AMD EPYC).", "PBEsol+U single point with band energies (10 atoms, 7×7×7 k-mesh, bands at 19 k-points, spin-polarised): 40 s on 4 vCPUs (AMD EPYC).", "PBEsol+U DFPT permittivity and Born charges with their ground state (10 atoms, 108 k-points, spin-polarised): 81 s on 16 vCPUs (AMD EPYC).", "phonopy, phonon spectrum and thermal properties from given force constants (10 atoms): 4 s on 4 vCPUs (AMD EPYC).", "phonopy, phonon density of states from given force constants (10 atoms): 3 s on 4 vCPUs (AMD EPYC).", "phonopy, phonon dispersion from given force constants (10 atoms): 2 s on 4 vCPUs (AMD EPYC).", "Together these used 17 vCPU-hours."]}}